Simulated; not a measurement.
{"formula": "MnFe3Co4", "space_group": "Im-3m", "property": "optical response and colour of a metal", "method": {"name": "r²SCAN", "program": "dft", "known_error": "In our tests on 21 metals, its reflectance near 633 nm missed the measured one by 4 percentage points in the median, but by 19 to 28 in copper, TiN and AuAl₂, and in an earlier test by 38 in VN."}, "notes": ["The spectrum is that of independent particles, without local fields or spin–orbit coupling. The free electrons' damping isn't calculated, but taken as 0.1 eV. The transitions between bands are smeared by 0.1 eV, and their lifetimes, which would smooth peaks and dips, are left out.", "A reflectance is a flat surface's at normal incidence, and the colour is that of its mirror reflection in daylight. They and ε are means over polarisations. The film is free-standing and has that mean ε, and the sunlight is AM1.5G. The sphere is far smaller than the wavelength, and a value for a range is a mean over photon energy. The dip is the lowest clear local minimum from 390 to 750 nm, and its place is only rough.", "These are the figures of the magnetic order that is given, and can change much with that order. The plasma energy and colour can be far off if the moments are false.", "The lowest plasmon is taken as the first energy at which ε₁ rises through zero with an ε₂ under 2, or under 5 if that zero is sharp. The strongest peak of energy loss can lie far higher. Over 8 eV ε₁ often grazes zero, so the plasmon can be many eV wide, and another zero could have counted. Its energy hasn't been tested against measurement.", "The remaining notes are on the crystal's structure and ground state.", "r²SCAN can give a metal moments that are too large, or that the real one lacks, and can choose the wrong order."], "values": {"unscreened_plasma_energy_of_free_electrons_eV": 5.5, "lowest_plasmon_eV": 8.94, "interband_onset_eV": null, "reflectance_percent": {"450 nm": 53, "550 nm": 52, "633 nm": 56, "650 nm": 56}, "permittivity_at_633_nm": {"ε1": -0.06, "ε2": 23}, "dip_in_reflectance": {"wavelength_nm": 530, "reflectance_percent": 51}, "interband_ε2": {"0.5 eV": 14, "0.75 eV": 11, "1 eV": 17, "1.25 eV": 27, "1.5 eV": 28, "2 eV": 22, "3 eV": 20, "5 eV": 5.2}, "plasmonic_quality_−ε1/ε2_at_633_nm": 0.0, "colour_CIELAB": {"L*": 78, "a*": 3, "b*": 0, "C*": 3}, "sunlight_absorbed_by_an_opaque_piece_percent": 41, "daylight_through_a_10_nm_film_percent": 22, "absorption_of_a_small_sphere_in_water_um2_per_um3": {"400 to 700 nm": 12, "700 to 1350 nm": 5.2}, "mean_interband_ε2_from_800_to_2500_nm": 20}, "structure": {"cell": {"a": 5.688}, "sites": [["Mn", "2a", 0, 0, 0], ["Fe", "6b", 0, 0.5, 0.5], ["Co", "8c", 0.25, 0.25, 0.25]], "relaxed_in": "r²SCAN", "starting_structure": "a calculated one, made by putting other elements into a structure from the Materials Project or the Crystallography Open Database and relaxing it with the learned potential PET-OMat"}, "ground_state": {"method": "r²SCAN", "program": "dft", "energy_above_hull_meV_per_atom": 0, "magnetic_order": "ferromagnetic"}, "notes_on_the_results": {"notes": ["The mean ε₁ first rises through zero at 1.00 eV, but with an ε₂ of 20 that is too damped to count as a plasmon. The lowest zero that is sharp, or has little loss, is the plasmon at 8.94 eV.", "Up to 8 eV, the mean ε₂ of the transitions between bands has local peaks of 31 at 1.4 eV and 5.1 at 7.7 eV. It is already over 1 at 0.3 eV, the lowest energy that is looked at, so no onset is given. A clear window, in which it stays under 1 just above the plasmon, is looked for only where the plasmon lies under 5 eV.", "The absorption of a small sphere of it in water has no strong, clear peak between 0.5 and 5 eV, but rises to 96 μm² per μm³ by 5 eV. The sphere's plasmon needs ε₁ near −3.5 and a small ε₂."]}, "run_times": {"this_property": ["r²SCAN single point with independent-particle optics (8 atoms, 10×10×10 k-mesh, 71 empty bands, spin-polarised): 11 min on 4 vCPUs (AMD EPYC)."]}}